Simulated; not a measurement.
{"formula": "TiTa3C4", "space_group": "Pm-3m", "property": "surface energy and work function", "of": {"face": "(2 1 0)", "terminations": ["Ta2C2, with TiTaC2 at 0.99 Å beneath it as cut", "TiTaC2, with Ta2C2 at 0.99 Å beneath it as cut"]}, "method": {"name": "r²SCAN on a slab", "program": "dft", "known_error": "In our r²SCAN tests, work functions were 0.2 eV too low on average and up to 0.7 (37 faces of 16 crystals), and five elements' mean surface energies within 21% of measurement; compounds' are untested."}, "notes": ["The surface stress is rough: in our test on one face of a metal, it went from 0.8 to 1.9 N/m with the mesh and the thickness.", "The cut breaks 22.8 Ta–Ta (3.13 Å), 22.8 Ti–Ta (3.13 Å), 20.5 Ta–C (2.22 Å) and 6.8 Ti–C (2.22 Å) bonds per nm², for the two new faces together.", "The slab's two sides differ, so its energy and stress are their means, and any pair of numbers is in the order of the terminations.", "The slab is bare and stoichiometric. A learned potential (PET-OMat) chose its cut and starting positions, from which r²SCAN relaxed it, with its middle held. A reconstruction may have been missed, and no other thickness was tried.", "The values leave out spin–orbit coupling."], "structure": {"cell": {"a": 4.433}, "sites": [["Ti", "1a", 0, 0, 0], ["Ta", "3c", 0, 0.5, 0.5], ["C", "1b", 0.5, 0.5, 0.5], ["C", "3d", 0.5, 0, 0]], "relaxed_in": "r²SCAN", "starting_structure": "a calculated one from the Alexandria database", "slab": {"atoms": 48, "thickness_A": 11.9, "surface_cell": {"a": 4.43, "b": 9.91, "gamma": 90.0}}}, "values": {"mean_surface_energy_J_per_m2": 2.71, "work_function_eV": [3.76, 3.71], "mean_tensile_surface_stress_averaged_over_directions_N_per_m": 1.9, "outer_atoms_move_out_from_slab_middle_A": [{"Ta": -0.19, "C": 0.03}, {"Ti": -0.17, "C": -0.01, "Ta": -0.18}]}, "ground_state": {"method": "r²SCAN", "program": "dft", "energy_above_hull_meV_per_atom": 1, "magnetic_order": "none"}, "run_times": {"this_property": ["The learned potential PET-OMat, first guess at the structure, which DFT may not use (8 atoms): 8 s on 4 vCPUs (AMD EPYC).", "The learned potential PET-OMat, screening and relaxations of candidate slabs, 3 runs (at most 112 atoms): from 27 s (1 face) to 78 s (7 faces) on 16 vCPUs (AMD EPYC), summing to 2.5 min.", "r²SCAN relaxation in a fixed cell, 3 runs (cell with vacuum): from 11 s (24 atoms, 81 k-points, 5 steps) to 78 s (48 atoms, 36 k-points, 7 steps) on 16 vCPUs (AMD EPYC), summing to 2.2 min.", "r²SCAN single point, 3 runs (cell with vacuum): from 15 s (24 atoms, 169 k-points) to 69 s (32 atoms, 117 k-points) on 16 vCPUs, summing to 2.4 min.", "r²SCAN single point, 3 runs (8 atoms): from 17 s (2,535 k-points) to 38 s (2,457 k-points) on 4 vCPUs (AMD EPYC), summing to 86 s.", "Together these used 2.0 vCPU-hours.", "These runs were for 3 cuts of its faces together."]}}